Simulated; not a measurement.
{"formula": "CuCdAlTe3", "space_group": "Cm", "property": "point defect", "of": {"defect": "Mg on Cu's site"}, "method": {"name": "HSE06 supercell at one k-point, with the atoms held where r²SCAN+rVV10 left them after a search in PBEsol, and corrected for its size", "program": "VASP 6.6.1, with our DFT code for the band gap and the permittivities, and pydefect 0.10.1 for the correction", "known_error": "Twenty donors' levels were 0.13 eV from measured ones on average, but the eight deeper than 0.1 eV were 0.3 off and the worst 1.2."}, "notes": ["Charges from +1 to −1 were calculated, in a supercell of 48 atoms whose images lie 10.7 Å apart. There, at one mean-value k-point, away from Γ, VASP relaxed twelve defect structures with PBEsol, and then, with r²SCAN+rVV10, the best at each charge that the defect held. A relaxation stops, often at its first step in the second functional, once it is predicted to gain under 4 meV more in the first or 8 meV in the second, and that gain is counted. One that runs out of steps may have up to 50 meV left. The size correction (after Kumagai and Oba) uses a static permittivity of 10.5 to 10.7 by axis.", "Only the nearest neighbours are listed, so longer bonds may be left out.", "A shallow level's depth isn't the hybrid's own, since the model takes its mass and permittivity from the study in r²SCAN.", "The remaining notes are on the crystal's structure and ground state.", "r²SCAN+rVV10 puts Cu's and Ag's filled d levels too high, so such a compound's gap is typically 0.6 to 1.1 eV too narrow, and can close."], "caution": "Some of these results are doubtful; see the notes after them.", "values": {"host_band_gap_eV": 1.51, "stable_charges": [1, 0], "transition_levels": [{"charges": "+1/0", "above_valence_band_eV": 1.49, "below_conduction_band_eV": 0.02, "kind": "shallow donor"}]}, "structure": {"cell": {"a": 14.451, "b": 4.342, "c": 6.21, "beta": 115.33}, "sites": [["Cu", "2a", 0, 0, 0], ["Cd", "2a", 0.3326, 0, 0.3168], ["Al", "2a", 0.6598, 0, 0.6341], ["Te", "2a", 0.1513, 0, 0.8802], ["Te", "2a", 0.5046, 0, 0.2199], ["Te", "2a", 0.8347, 0, 0.606]], "relaxed_in": "r²SCAN+rVV10", "starting_structure": "a calculated one, made by putting other elements into a structure from the Materials Project or the Crystallography Open Database and relaxing it with the learned potential PET-OMat"}, "ground_state": {"method": "r²SCAN+rVV10", "program": "our DFT code", "energy_above_hull_meV_per_atom": 16, "magnetic_order": "none"}, "repeats": [{"of": "the study of a defect in HSE06", "report": ["Our DFT code repeated one HSE06 run for each charge that counts, on the structure that was picked from VASP's runs, with its own PAW files. Counting from the valence-band top, it has (+1/0) shallow, about 0.018 eV from the conduction-band bottom by a hydrogen-like model (shallow, about 0.018 eV from the conduction-band bottom by a hydrogen-like model). VASP's values are in brackets. Any hydrogen-like estimate comes from our DFT code's own mass. The gap, the step from the supercell's k-point to the true valence-band top and the permittivity weren't repeated. Our DFT code's orbitals weren't examined, so VASP's runs decide which states count. A shallow level is a hydrogen-like estimate, and the search for a deeper state wasn't repeated.", "VASP finds no acceptor level, and the states that our DFT code repeated give none."], "run_times": {"this_calculation": ["Our DFT code, HSE06 single point, 4 runs (48 atoms, 1 k-point): from 64 s (charged cell) to 3.3 min (spin-polarised) on 16 vCPUs (AMD EPYC), summing to 7.0 min.", "pydefect, finite-size charge corrections, 2 runs: 2 s each on 4 vCPUs (Intel Xeon).", "Our DFT code, r²SCAN+rVV10 single point with band energies (6 atoms, 135 k-points, bands at 26 k-points): 19 s on 4 vCPUs (AMD EPYC).", "Together these used 1.9 vCPU-hours."]}}], "notes_on_the_results": {"notes": ["VASP then ran HSE06 on three of the defect's structures and on the perfect cell, with the atoms held. Those are the states that were stable in r²SCAN or might become so, and the hybrid hasn't tested any other charge. The valence-band top is the perfect cell's highest level, moved by r²SCAN's step from its k-point to the true top, and the gap of 1.5 eV is HSE06's by our DFT code. These values leave out spin–orbit coupling, which narrows the ground state's gap by 0.10 eV.", "As the Fermi level rises through the gap, the defect's charge goes from +1 to 0. (+1/0) is shallow: no deeper state of its electron was found, and a hydrogen-like model with a calculated band mass of 0.15 free-electron masses binds it by roughly 0.018 eV. No negative state was found to be stable in the gap (though the crossing (+1/−1) lies only 0.08 eV inside the conduction band).", "Counting from the valence-band top, the study from r²SCAN+rVV10's energies, in the same gap, has (+1/0) shallow, about 0.018 eV from the conduction-band bottom by a hydrogen-like model.", "At a charge of +1, it has 4 Te at 2.72 to 2.77 Å, where Cu had 4 Te at 2.55 to 2.59 Å.", "At a charge of −1 at least one starting structure didn't settle, or rearranged the whole cell, and is left out."]}, "run_times": {"this_property": ["Our DFT code, r²SCAN single point, 2 runs (6 atoms): 11 s (48 k-points) and 22 s (243 k-points) on 4 vCPUs (AMD EPYC).", "Our DFT code, r²SCAN single point with band energies, 3 runs (6 atoms): from 10 s (48 k-points, bands at 5 k-points) to 23 s (48 k-points, bands at 110 k-points) on 4 vCPUs (AMD EPYC), summing to 46 s.", "Our DFT code, HSE06 single point with band energies (6 atoms, 72 k-points, bands at 1 k-point): 59 s on 16 vCPUs (AMD EPYC).", "Our DFT code, r²SCAN DFPT Γ-point phonons, permittivity and Born charges with their ground state (6 atoms, 135 k-points, further k-points of its own for the field's response): 52 s on 16 vCPUs (AMD EPYC).", "pydefect, finite-size charge corrections, 20 runs: 2 to 4 s each on 4 vCPUs, summing to 51 s.", "Its runs, timed or not, include those on the perfect crystal, and the semilocal search for the defect's structures."]}}